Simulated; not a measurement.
{"formula": "GeSbSe", "space_group": "C2/m", "property": "refractive index and optical absorption", "method": {"name": "r²SCAN+rVV10 by independent particles, moved to HSE06's gap, without excitons, local fields, phonons or spin–orbit coupling", "program": "dft", "known_error": "In our tests on 54 crystals with direct gaps over 1.2 eV, it missed the refractive index measured below the gap by 3% on average, while Abbe numbers were about a quarter too high, and absorption near the edge was often only half the measured."}, "notes": ["Local fields would lower the index and the absorption most for light polarised perpendicular to its layers. In our tests on four layered semiconductors, that index less the one within the layers was 0.2 to 0.6 too high, so a large birefringence may be half the real one, and a small one many times too small or of the wrong sign. If p, d or f levels of Sb form a band edge, spin–orbit coupling mixes them, which can shrink the spread between polarisations.", "Coordinates of k are in the reciprocal axes of the conventional cell."], "caution": "The crystal's structure or ground state is in some doubt; see the notes after the results.", "values": {"refractive_index_at_long_wavelengths": 3.59, "electronic_permittivity": 12.9, "refractive_index_at_589_nm": 4.07, "refractive_index_at_589_nm_by_polarisation": {"along b": 3.79, "at 8° from c": 4.24, "nearly perpendicular to the bc plane": 4.45}, "birefringence_at_long_wavelengths": 0.49, "birefringence_at_589_nm": 0.658, "abbe_number": null, "onset_of_direct_absorption_at_1_per_μm_eV": 1.16, "onset_above_band_gap_eV": 0.62, "onset_of_direct_absorption_at_10_per_μm_eV": 1.46, "direct_absorption_at_589_nm_per_μm": 21, "efficiency_of_an_ideal_solar_cell_0.5_μm_thick_by_direct_absorption_percent": 10.1}, "structure": {"cell": {"a": 11.634, "b": 4.14, "c": 7.057, "beta": 91}, "sites": [["Ge", "4i", 0.0553, 0, 0.2965], ["Sb", "4i", 0.3859, 0, 0.9215], ["Se", "4i", 0.1418, 0, 0.6065]], "relaxed_in": "r²SCAN+rVV10", "starting_structure": "a calculated one from the Alexandria database"}, "ground_state": {"method": "r²SCAN+rVV10", "program": "dft", "energy_above_hull_meV_per_atom": 66, "magnetic_order": "none"}, "notes_on_the_results": {"notes": ["Every transition is moved up by 0.34 eV, which makes the least direct gap 1.14 eV, as in HSE06. The band gap in HSE06 is 0.54 eV, and without phonons nothing is absorbed between the two.", "The transition across r²SCAN+rVV10's least direct gap, at a point near k = (0.59, 0, 0.25), is allowed: its Kane energy 2|p|²/m is 2.94 eV, as a mean over polarisations.", "Some polarisation reaches 1 per μm at 1.14 eV, and at 1.60 eV all of them do, a spread of 0.46 eV. The first polarisation lies along b and the last at 28° from a, 90° apart.", "Up to 8 eV, the mean ε₂, smoothed, has peaks of 13 at 3.1 eV and 14 at 4.9 eV.", "Light of 589 nm lies above the direct gap, so the index there is the real part of a complex one, which we haven't tested and which can change fast with the wavelength. The mean index doesn't rise from 656 nm to 486, where it is 3.92 and 3.87, so it has no Abbe number.", "Sunlight (AM1.5G) offers 65.5 mA/cm² above the band gap of 0.54 eV, of which a film 500 nm thick on a mirror, with no reflection at its front, absorbs 41.9 by direct transitions. With only the radiative loss of a perfect absorber with that gap, a film's efficiency would be 10.1%. With so indirect a gap a real film also absorbs with a phonon's help, as silicon does, and could be far more efficient.", "The onsets share the error of HSE06's gap. In our tests on 27 semiconductors to which it gave under 1 eV, HSE06 missed the measured gap by 0.2 eV on average.", "The remaining notes are on the crystal's structure and ground state.", "Another structure of this formula, one built by analogy with a form of GeAsSe, in space group Pnna, lies 52 meV per atom below the crystal.", "In r²SCAN+rVV10, a gap as narrow as this crystal's is often half the real one, or less."]}, "run_times": {"this_property": ["HSE06 single point with band energies (6 atoms, 96 k-points, bands at 7 k-points): 44 s on 16 vCPUs (Intel Xeon).", "r²SCAN+rVV10 single point with independent-particle optics, 2 runs (6 atoms, 200 k-points): 25 s (1 k-point for the optics, 10 empty bands) and 7.9 min (31 empty bands) on 4 vCPUs (AMD EPYC).", "Together these used 45 vCPU-minutes."]}}